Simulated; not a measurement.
{"pair": "B–Cu", "atomic_numbers": [5, 29], "series": ["Short-range repulsion between B and another atom", "Short-range repulsion between Cu and another atom"], "about": "The energy of two neutral atoms as they're pushed together, over that of the separate atoms in the same method. It sets how an ion scatters and slows in plasma etching, sputtering and implantation. Each value is that of the lowest electronic state found with the nuclei at rest. A real collision can be too fast to stay in that state, and can eject electrons, and in a solid the neighbours change the last few eV.", "method": "All-electron calculations in PySCF, spin-unrestricted, with scalar relativity (spin-free X2C), Gaussian nuclei, density fitting and no spin–orbit coupling. The basis is Dyall's uncontracted all-electron triple-zeta one, to which we added even-tempered diffuse functions, and d and f functions in its gaps. It has no counterpoise correction. Of the functionals, r²SCAN is the main one, and only ωB97M-V has a term for dispersion.", "search": "At each distance r²SCAN searched the spins and the numbers of filled σ, π, δ and φ orbitals, in the like double-zeta basis, with real orbitals and the symmetry C2v. It moved one electron at a time, tried the neighbouring distances' configurations and orbitals, and tried opposite spins on the two atoms. The other methods ranked up to twelve of its configurations within 2 eV of its lowest, in that basis. Its own lowest few and each of theirs were then run in the triple-zeta basis, where each method gives its lowest. They all start from r²SCAN's orbitals, so they can miss a state that it puts higher or lacks, as where Hartree–Fock would part the two spins further, or slide into another of the same symmetry. No solution's stability was tested, so one may be a saddle point, and too high. For each free atom, up to eight within 2 eV were run in every method. A d-block atom was also run from every high-spin filling of its s and d orbitals, and of their hybrids. Under about 100 eV, Hartree–Fock then made a like search of its own for the pair, and gives the lower of its two results. MP2 and CCSD(T) weren't run on that search's states.", "correlated_methods": "CCSD(T) is unrestricted MP2 in the triple-zeta basis, plus the difference between CCSD(T) and MP2 in the double-zeta one, without its highest empty orbitals. For the pair it's the lowest over the configurations that are lowest in r²SCAN, ωB97M-V or MP2. A run with an amplitude over 0.6 has broken down, and isn't counted, for the pair or for an atom. CCSD(T) also needs the same Hartree–Fock determinant in both bases. So under 100 eV it isn't given where a jump in the difference between their MP2 correlation energies suggests otherwise, as at about 0.2% of points. MP2 and CCSD(T) correlate all 34 electrons.", "formulas": "ZBL, Kr–C and Molière aren't calculations of this pair. They're the general screened Coulomb formulas that simulators of sputtering and implantation use, with the last two on Firsov's screening length, as in SDTrimSP's manual (Mutzke et al., report IPP 2019-02).", "numerical_checks": "A sample of 89 pairs was searched again, about twice as widely. Atoms with open d shells are the hardest to search, and there is one such atom in 39 of those pairs, and two in 14. Of the sample's 1845 distances, the second search was over 0.05 eV lower at 5 (at worst by 0.08 eV, for Mg–La at 2.2 Å, or 4% of its energy of 2.11 eV), and the first at 4 (at worst by 0.12 eV, for Br–Zr at 2 Å, or 7.1% of its energy of -1.67 eV). At 24 test geometries of 12 pairs, a much finer grid, exact integrals on the same density, and dropping fewer nearly dependent functions each moved r²SCAN's repulsion by at most 0.004 eV, and at most 0.7%.", "lab_check": "This sort of pair hasn't been checked against measurements, which we have only for pairs of noble gases. Pairs of noble gases missed our check against 26 curves of 14 pairs, which were fitted to the scattering of fast beams between 1954 and 1974, and mostly come from one review (Leonas, Sov. Phys. Usp. 15, 266 (1973)). At the middles of those curves, from 0.4 to 78 eV, r²SCAN's closest approach is off by a mean 5.4% (the mark was 5%, the signed mean is +3.7% and the worst 13%), CCSD(T)'s by 5.4% and the ZBL formula's by 9.7%. In its changes between pairs, of a mean 0.61 Å, r²SCAN is off by 21% (the mark was a third), with the right sign in 219 of the 222 over 0.1 Å.", "free_atoms_in_r²SCAN": {"B": {"spin": 1, "highest_filled_level_eV": -4.58}, "Cu": {"spin": 1, "highest_filled_level_eV": -4.91}}, "energies_eV": [{"distance_Å": 0.1, "r²SCAN": 10240.2, "LDA": 10236.1, "PBE0": 10239.8, "ωB97M-V": 10241.6, "Hartree–Fock": 10240.6, "MP2": 10241.9, "CCSD(T)": 10240.5, "ZBL": 10253.5, "Kr–C": 10446.4, "Molière": 9976.3}, {"distance_Å": 0.125, "r²SCAN": 7123.8, "LDA": 7119.2, "PBE0": 7123.5, "ωB97M-V": 7125.3, "Hartree–Fock": 7124.5, "MP2": 7126.0, "CCSD(T)": 7124.6, "ZBL": 7128.3, "Kr–C": 7263.8, "Molière": 6950.1}, {"distance_Å": 0.15, "r²SCAN": 5173.9, "LDA": 5169.6, "PBE0": 5173.6, "ωB97M-V": 5175.3, "Hartree–Fock": 5174.2, "MP2": 5176.2, "CCSD(T)": 5174.6, "ZBL": 5201.6, "Kr–C": 5310.2, "Molière": 5088.4}, {"distance_Å": 0.2, "r²SCAN": 2943.8, "LDA": 2940.7, "PBE0": 2943.7, "ωB97M-V": 2944.8, "Hartree–Fock": 2942.5, "MP2": 2945.4, "CCSD(T)": 2943.7, "ZBL": 3041.4, "Kr–C": 3132.1, "Molière": 3014.9}, {"distance_Å": 0.25, "r²SCAN": 1805.6, "LDA": 1803.1, "PBE0": 1805.7, "ωB97M-V": 1806.6, "Hartree–Fock": 1803.6, "MP2": 1806.9, "CCSD(T)": 1805.2, "ZBL": 1928.5, "Kr–C": 2012.5, "Molière": 1957.3}, {"distance_Å": 0.3, "r²SCAN": 1181.5, "LDA": 1179.0, "PBE0": 1181.5, "ωB97M-V": 1182.4, "Hartree–Fock": 1179.5, "MP2": 1182.8, "CCSD(T)": 1181.2, "ZBL": 1290.7, "Kr–C": 1366.9, "Molière": 1352.9}, {"distance_Å": 0.35, "r²SCAN": 816.4, "LDA": 813.9, "PBE0": 816.5, "ωB97M-V": 817.5, "Hartree–Fock": 815.1, "MP2": 818.1, "CCSD(T)": 816.6, "ZBL": 898.7, "Kr–C": 965.3, "Molière": 978.5}, {"distance_Å": 0.4, "r²SCAN": 586.3, "LDA": 583.8, "PBE0": 586.6, "ωB97M-V": 587.5, "Hartree–Fock": 586.1, "MP2": 588.6, "CCSD(T)": 587.2, "ZBL": 645.3, "Kr–C": 701.8, "Molière": 731.8}, {"distance_Å": 0.45, "r²SCAN": 428.6, "LDA": 426.1, "PBE0": 429.0, "ωB97M-V": 429.9, "Hartree–Fock": 429.7, "MP2": 431.2, "CCSD(T)": 430.1, "ZBL": 475.1, "Kr–C": 522.0, "Molière": 561.4}, {"distance_Å": 0.5, "r²SCAN": 314.5, "LDA": 312.1, "PBE0": 315.0, "ωB97M-V": 315.7, "Hartree–Fock": 316.4, "MP2": 316.7, "CCSD(T)": 316.1, "ZBL": 357.0, "Kr–C": 395.6, "Molière": 439.1}, {"distance_Å": 0.6, "r²SCAN": 169.3, "LDA": 167.3, "PBE0": 169.7, "ωB97M-V": 170.1, "Hartree–Fock": 170.8, "MP2": 170.9, "CCSD(T)": 170.3, "ZBL": 211.9, "Kr–C": 237.5, "Molière": 280.0}, {"distance_Å": 0.7, "r²SCAN": 92.51, "LDA": 91.12, "PBE0": 92.85, "ωB97M-V": 93.14, "Hartree–Fock": 93.42, "MP2": 93.55, "CCSD(T)": 93.19, "ZBL": 132.3, "Kr–C": 149.5, "Molière": 185.6}, {"distance_Å": 0.8, "r²SCAN": 52.53, "LDA": 51.43, "PBE0": 52.95, "ωB97M-V": 53.16, "Hartree–Fock": 53.72, "MP2": 53.41, "CCSD(T)": 53.24, "ZBL": 85.82, "Kr–C": 97.62, "Molière": 126.1}, {"distance_Å": 0.9, "r²SCAN": 30.83, "LDA": 29.89, "PBE0": 31.33, "ωB97M-V": 31.48, "Hartree–Fock": 32.5, "MP2": 31.58, "CCSD(T)": 31.61, "ZBL": 57.33, "Kr–C": 65.63, "Molière": 87.32}, {"distance_Å": 1.0, "r²SCAN": 18.23, "LDA": 17.4, "PBE0": 18.81, "ωB97M-V": 18.94, "Hartree–Fock": 20.42, "MP2": 18.88, "CCSD(T)": 19.11, "ZBL": 39.21, "Kr–C": 45.18, "Molière": 61.26}, {"distance_Å": 1.1, "r²SCAN": 10.45, "LDA": 9.68, "PBE0": 11.09, "ωB97M-V": 11.22, "Hartree–Fock": 13.1, "MP2": 10.98, "CCSD(T)": 11.39, "ZBL": 27.34, "Kr–C": 31.69, "Molière": 43.44}, {"distance_Å": 1.2, "r²SCAN": 5.455, "LDA": 4.635, "PBE0": 6.136, "ωB97M-V": 6.283, "Hartree–Fock": 8.425, "MP2": 5.668, "CCSD(T)": 6.296, "ZBL": 19.37, "Kr–C": 22.57, "Molière": 31.07}, {"distance_Å": 1.3, "r²SCAN": 2.212, "LDA": 1.279, "PBE0": 2.909, "ωB97M-V": 2.949, "Hartree–Fock": 5.329, "MP2": 2.178, "CCSD(T)": 2.886, "ZBL": 13.93, "Kr–C": 16.28, "Molière": 22.38}, {"distance_Å": 1.4, "r²SCAN": 0.14, "LDA": -0.889, "PBE0": 0.798, "ωB97M-V": 0.742, "Hartree–Fock": 3.229, "MP2": -0.024, "CCSD(T)": 0.639, "ZBL": 10.15, "Kr–C": 11.86, "Molière": 16.21}, {"distance_Å": 1.5, "r²SCAN": -1.248, "LDA": -2.239, "PBE0": -0.623, "ωB97M-V": -0.671, "Hartree–Fock": 1.8, "MP2": -1.335, "CCSD(T)": -0.795, "ZBL": 7.478, "Kr–C": 8.71, "Molière": 11.81}, {"distance_Å": 1.6, "r²SCAN": -2.092, "LDA": -3.03, "PBE0": -1.495, "ωB97M-V": -1.539, "Hartree–Fock": 0.844, "MP2": -2.057, "CCSD(T)": -1.663, "ZBL": 5.571, "Kr–C": 6.443, "Molière": 8.64}], "closest_approach": {"about": "The turning point of a head-on collision with that energy in the centre-of-mass frame, by interpolating each method's energies.", "values": [{"energy_eV": 1, "distance_Å": {"r²SCAN": 1.353, "LDA": 1.311, "PBE0": 1.389, "ωB97M-V": 1.386, "Hartree–Fock": 1.58, "MP2": 1.347, "CCSD(T)": 1.381, "ZBL": 2.26, "Kr–C": 2.254, "Molière": 2.32}, "formulas'_errors_in_%_of_r²SCAN's_distance": {"ZBL": 67.0, "Kr–C": 66.5, "Molière": 71.4}, "of_the_methods_but_Hartree–Fock": {"spread_in_%_of_r²SCAN's_distance": 5.8, "against_ZBL": "all stop the atoms closer together"}}, {"energy_eV": 3, "distance_Å": {"r²SCAN": 1.271, "LDA": 1.243, "PBE0": 1.297, "ωB97M-V": 1.298, "Hartree–Fock": 1.414, "MP2": 1.272, "CCSD(T)": 1.296, "ZBL": 1.822, "Kr–C": 1.862, "Molière": 1.947}, "formulas'_errors_in_%_of_r²SCAN's_distance": {"ZBL": 43.4, "Kr–C": 46.4, "Molière": 53.2}, "of_the_methods_but_Hartree–Fock": {"spread_in_%_of_r²SCAN's_distance": 4.3, "against_ZBL": "all stop the atoms closer together"}}, {"energy_eV": 10, "distance_Å": {"r²SCAN": 1.107, "LDA": 1.095, "PBE0": 1.119, "ωB97M-V": 1.121, "Hartree–Fock": 1.161, "MP2": 1.116, "CCSD(T)": 1.124, "ZBL": 1.405, "Kr–C": 1.455, "Molière": 1.553}, "formulas'_errors_in_%_of_r²SCAN's_distance": {"ZBL": 26.8, "Kr–C": 31.4, "Molière": 40.2}, "of_the_methods_but_Hartree–Fock": {"spread_in_%_of_r²SCAN's_distance": 2.6, "against_ZBL": "all stop the atoms closer together"}}, {"energy_eV": 30, "distance_Å": {"r²SCAN": 0.905, "LDA": 0.899, "PBE0": 0.908, "ωB97M-V": 0.909, "Hartree–Fock": 0.917, "MP2": 0.91, "CCSD(T)": 0.91, "ZBL": 1.074, "Kr–C": 1.116, "Molière": 1.211}, "formulas'_errors_in_%_of_r²SCAN's_distance": {"ZBL": 18.6, "Kr–C": 23.3, "Molière": 33.7}, "of_the_methods_but_Hartree–Fock": {"spread_in_%_of_r²SCAN's_distance": 1.2, "against_ZBL": "all stop the atoms closer together"}}, {"energy_eV": 100, "distance_Å": {"r²SCAN": 0.687, "LDA": 0.684, "PBE0": 0.687, "ωB97M-V": 0.688, "Hartree–Fock": 0.688, "MP2": 0.689, "CCSD(T)": 0.688, "ZBL": 0.764, "Kr–C": 0.794, "Molière": 0.863}, "formulas'_errors_in_%_of_r²SCAN's_distance": {"ZBL": 11.2, "Kr–C": 15.6, "Molière": 25.6}, "of_the_methods_but_Hartree–Fock": {"spread_in_%_of_r²SCAN's_distance": 0.6, "against_ZBL": "all stop the atoms closer together"}}, {"energy_eV": 300, "distance_Å": {"r²SCAN": 0.508, "LDA": 0.506, "PBE0": 0.508, "ωB97M-V": 0.508, "Hartree–Fock": 0.509, "MP2": 0.509, "CCSD(T)": 0.508, "ZBL": 0.532, "Kr–C": 0.553, "Molière": 0.584}, "formulas'_errors_in_%_of_r²SCAN's_distance": {"ZBL": 4.8, "Kr–C": 8.9, "Molière": 15.1}, "of_the_methods_but_Hartree–Fock": {"spread_in_%_of_r²SCAN's_distance": 0.5, "against_ZBL": "all stop the atoms closer together"}}, {"energy_eV": 1000, "distance_Å": {"r²SCAN": 0.3218, "LDA": 0.3215, "PBE0": 0.3218, "ωB97M-V": 0.3219, "Hartree–Fock": 0.3216, "MP2": 0.322, "CCSD(T)": 0.3218, "ZBL": 0.3347, "Kr–C": 0.3447, "Molière": 0.3465}, "formulas'_errors_in_%_of_r²SCAN's_distance": {"ZBL": 4.0, "Kr–C": 7.1, "Molière": 7.7}, "of_the_methods_but_Hartree–Fock": {"spread_in_%_of_r²SCAN's_distance": 0.2, "against_ZBL": "all stop the atoms closer together"}}, {"energy_eV": 3000, "distance_Å": {"r²SCAN": 0.1982, "LDA": 0.1981, "PBE0": 0.1982, "ωB97M-V": 0.1982, "Hartree–Fock": 0.1981, "MP2": 0.1982, "CCSD(T)": 0.1982, "ZBL": 0.2014, "Kr–C": 0.2045, "Molière": 0.2005}, "formulas'_errors_in_%_of_r²SCAN's_distance": {"ZBL": 1.6, "Kr–C": 3.2, "Molière": 1.2}, "of_the_methods_but_Hartree–Fock": {"spread_in_%_of_r²SCAN's_distance": 0.1, "against_ZBL": "all stop the atoms closer together"}}]}, "momentum_transfer_cross_section": {"about": "The classical scattering integral of 1 − cos θ over the impact area, at that energy in the centre-of-mass frame, by our own quadrature. A calculated curve counts only where it's positive, so the pair's attraction is left out. The nuclear stopping is the energy that the moving atom loses to one at rest, integrated over the impact area, and so is that area times half its loss in a head-on collision. It's for the elements' mean masses, and leaves out electronic stopping.", "values": [{"energy_eV": 100, "area_Å²": {"r²SCAN": 1.78, "LDA": 1.77, "PBE0": 1.79, "ωB97M-V": 1.79, "MP2": 1.8, "CCSD(T)": 1.79, "ZBL": 2.29, "Kr–C": 2.48, "Molière": 2.95}, "formulas'_errors_in_%_of_r²SCAN's_area": {"ZBL": 28.6, "Kr–C": 39.2, "Molière": 65.2}, "nuclear_stopping": {"B on Cu": {"energy_in_the_laboratory_eV": 117, "eV_Å²": {"r²SCAN": 51.8, "ZBL": 66.7}}, "Cu on B": {"energy_in_the_laboratory_eV": 688, "eV_Å²": {"r²SCAN": 305.0, "ZBL": 392.0}}}}, {"energy_eV": 300, "area_Å²": {"r²SCAN": 1.01, "LDA": 1.01, "PBE0": 1.01, "ωB97M-V": 1.02, "MP2": 1.02, "CCSD(T)": 1.02, "ZBL": 1.16, "Kr–C": 1.26, "Molière": 1.45}, "formulas'_errors_in_%_of_r²SCAN's_area": {"ZBL": 14.7, "Kr–C": 24.1, "Molière": 43.2}, "nuclear_stopping": {"B on Cu": {"energy_in_the_laboratory_eV": 351, "eV_Å²": {"r²SCAN": 88.5, "ZBL": 101.0}}, "Cu on B": {"energy_in_the_laboratory_eV": 2064, "eV_Å²": {"r²SCAN": 520.0, "ZBL": 597.0}}}}, {"energy_eV": 1000, "area_Å²": {"r²SCAN": 0.456, "LDA": 0.455, "PBE0": 0.456, "ωB97M-V": 0.457, "MP2": 0.457, "CCSD(T)": 0.456, "ZBL": 0.491, "Kr–C": 0.526, "Molière": 0.558}, "formulas'_errors_in_%_of_r²SCAN's_area": {"ZBL": 7.7, "Kr–C": 15.4, "Molière": 22.3}, "nuclear_stopping": {"B on Cu": {"energy_in_the_laboratory_eV": 1170, "eV_Å²": {"r²SCAN": 133.0, "ZBL": 143.0}}, "Cu on B": {"energy_in_the_laboratory_eV": 6878, "eV_Å²": {"r²SCAN": 780.0, "ZBL": 839.0}}}}, {"energy_eV": 3000, "area_Å²": {"r²SCAN": 0.184, "LDA": 0.184, "PBE0": 0.184, "ωB97M-V": 0.184, "MP2": 0.184, "CCSD(T)": 0.184, "ZBL": 0.194, "Kr–C": 0.204, "Molière": 0.201}, "formulas'_errors_in_%_of_r²SCAN's_area": {"ZBL": 5.7, "Kr–C": 10.7, "Molière": 9.4}, "nuclear_stopping": {"B on Cu": {"energy_in_the_laboratory_eV": 3510, "eV_Å²": {"r²SCAN": 160.0, "ZBL": 170.0}}, "Cu on B": {"energy_in_the_laboratory_eV": 20635, "eV_Å²": {"r²SCAN": 942.0, "ZBL": 997.0}}}}]}, "electronic_states": {"about": "In r²SCAN. The screening is the energy as a share of the bare nuclei's repulsion. The spin is the excess of electrons with one spin over those with the other, or 2S. Where S² is well over S(S + 1), the determinant mixes several spin states, and its spin needn't be the true ground state's. Other methods' spins are given where their lowest configuration's differs. A dipole is positive if the second atom's end is. The next configuration's energy is over the lowest's, and is given only where one that was run lies within 1 eV. It has to differ in its numbers of σ, π, δ or φ electrons, or of doubly filled orbitals.", "values": [{"distance_Å": 0.1, "screening": 0.49, "electrons": "16 σ, 14 π, 4 δ", "spin": 2, "S²": 2.01, "highest_filled_level_eV": -6.41, "dipole_D": -1.54, "starts_tried": 9}, {"distance_Å": 0.125, "screening": 0.426, "electrons": "16 σ, 14 π, 4 δ", "spin": 2, "S²": 2.02, "highest_filled_level_eV": -6.39, "dipole_D": -1.24, "starts_tried": 10}, {"distance_Å": 0.15, "screening": 0.372, "electrons": "16 σ, 14 π, 4 δ", "spin": 2, "S²": 2.02, "highest_filled_level_eV": -6.47, "dipole_D": -1.0, "starts_tried": 10}, {"distance_Å": 0.2, "screening": 0.282, "electrons": "16 σ, 14 π, 4 δ", "spin": 2, "S²": 2.03, "highest_filled_level_eV": -6.4, "dipole_D": -0.97, "starts_tried": 10}, {"distance_Å": 0.25, "screening": 0.216, "electrons": "16 σ, 14 π, 4 δ", "spin": 2, "S²": 2.03, "highest_filled_level_eV": -6.28, "dipole_D": -1.28, "starts_tried": 10}, {"distance_Å": 0.3, "screening": 0.17, "electrons": "16 σ, 14 π, 4 δ", "spin": 2, "S²": 2.03, "highest_filled_level_eV": -6.3, "dipole_D": -1.66, "starts_tried": 10}, {"distance_Å": 0.35, "screening": 0.137, "electrons": "16 σ, 14 π, 4 δ", "spin": 2, "S²": 2.02, "highest_filled_level_eV": -6.24, "dipole_D": -2.04, "starts_tried": 10}, {"distance_Å": 0.4, "screening": 0.112, "electrons": "16 σ, 14 π, 4 δ", "spin": 2, "S²": 2.02, "highest_filled_level_eV": -6.08, "dipole_D": -2.44, "starts_tried": 10}, {"distance_Å": 0.45, "screening": 0.0924, "electrons": "16 σ, 14 π, 4 δ", "spin": 2, "S²": 2.02, "highest_filled_level_eV": -5.94, "dipole_D": -2.8, "starts_tried": 11}, {"distance_Å": 0.5, "screening": 0.0753, "electrons": "16 σ, 14 π, 4 δ", "spin": 2, "S²": 2.02, "highest_filled_level_eV": -5.96, "dipole_D": -2.69, "starts_tried": 13}, {"distance_Å": 0.6, "screening": 0.0486, "electrons": "16 σ, 14 π, 4 δ", "spin": 2, "S²": 2.05, "highest_filled_level_eV": -5.12, "dipole_D": 0.01, "next_configuration_eV": 0.24, "starts_tried": 13}, {"distance_Å": 0.7, "screening": 0.031, "electrons": "17 σ, 13 π, 4 δ", "spin": 2, "S²": 2.01, "highest_filled_level_eV": -4.68, "dipole_D": -0.03, "next_configuration_eV": 0.47, "starts_tried": 12}, {"distance_Å": 0.8, "screening": 0.0201, "electrons": "17 σ, 13 π, 4 δ", "spin": 2, "S²": 2.01, "highest_filled_level_eV": -4.61, "dipole_D": -0.01, "next_configuration_eV": 0.68, "starts_tried": 11}, {"distance_Å": 0.9, "screening": 0.0133, "electrons": "17 σ, 13 π, 4 δ", "spin": 2, "S²": 2.01, "highest_filled_level_eV": -4.6, "dipole_D": 0.11, "next_configuration_eV": 0.71, "starts_tried": 11}, {"distance_Å": 1.0, "screening": 0.00873, "electrons": "17 σ, 13 π, 4 δ", "spin": 2, "S²": 2.01, "highest_filled_level_eV": -4.58, "dipole_D": 0.3, "next_configuration_eV": 0.62, "starts_tried": 11}, {"distance_Å": 1.1, "screening": 0.00551, "electrons": "17 σ, 13 π, 4 δ", "spin": 2, "S²": 2.01, "highest_filled_level_eV": -4.53, "dipole_D": 0.55, "next_configuration_eV": 0.48, "starts_tried": 12}, {"distance_Å": 1.2, "screening": 0.00314, "electrons": "17 σ, 13 π, 4 δ", "spin": 2, "S²": 2.02, "highest_filled_level_eV": -4.46, "dipole_D": 0.83, "spin_in_other_methods": {"LDA": 0, "MP2": 0, "CCSD(T)": 0}, "next_configuration_eV": 0.33, "starts_tried": 12}, {"distance_Å": 1.3, "screening": 0.00138, "electrons": "17 σ, 13 π, 4 δ", "spin": 2, "S²": 2.02, "highest_filled_level_eV": -4.38, "dipole_D": 1.11, "spin_in_other_methods": {"LDA": 0, "ωB97M-V": 0, "MP2": 0, "CCSD(T)": 0}, "next_configuration_eV": 0.17, "starts_tried": 12}, {"distance_Å": 1.4, "screening": 9.42e-05, "electrons": "17 σ, 13 π, 4 δ", "spin": 2, "S²": 2.02, "highest_filled_level_eV": -4.31, "dipole_D": 1.37, "spin_in_other_methods": {"LDA": 0, "PBE0": 0, "ωB97M-V": 0, "MP2": 0, "CCSD(T)": 0}, "next_configuration_eV": 0.02, "starts_tried": 12}, {"distance_Å": 1.5, "screening": -0.000897, "electrons": "18 σ, 12 π, 4 δ", "spin": 0, "S²": 0.0, "highest_filled_level_eV": -4.91, "dipole_D": 1.1, "spin_in_other_methods": {"Hartree–Fock": 2}, "next_configuration_eV": 0.12, "starts_tried": 11}, {"distance_Å": 1.6, "screening": -0.0016, "electrons": "18 σ, 12 π, 4 δ", "spin": 0, "S²": 0.0, "highest_filled_level_eV": -4.96, "dipole_D": 1.27, "spin_in_other_methods": {"Hartree–Fock": 2}, "next_configuration_eV": 0.24, "starts_tried": 13}]}, "convergence_with_the_basis": [{"distance_Å": 0.2, "r²SCAN_eV": {"double_zeta": 2954.7, "triple_zeta": 2943.8, "quadruple_zeta": 2943.0}, "triple_over_quadruple_in_%": 0.0}, {"distance_Å": 0.5, "r²SCAN_eV": {"double_zeta": 318.1, "triple_zeta": 314.5, "quadruple_zeta": 314.3}, "triple_over_quadruple_in_%": 0.1}, {"distance_Å": 0.9, "r²SCAN_eV": {"double_zeta": 31.64, "triple_zeta": 30.83, "quadruple_zeta": 30.74}, "triple_over_quadruple_in_%": 0.3}, {"distance_Å": 1.3, "r²SCAN_eV": {"double_zeta": 2.475, "triple_zeta": 2.212, "quadruple_zeta": 2.182}, "triple_over_quadruple_in_%": 1.3}], "against_VASP": {"about": "How close VASP's PAW files can come. These are other runs than those above: r²SCAN without spin and with Fermi smearing of 0.3 eV, for the pair and its atoms, so that both codes treat spin and occupations alike. The values are free energies. VASP had its PBE-made files, a cubic box of 11 Å and the stated cutoff. Its error is against PySCF with all electrons, and includes those of its frozen cores, its overlapping spheres, its cutoff and its box, and that of PySCF's basis. The box's reached 3.5% in tests with Cs, at 3 eV. VASP's error is given as a percentage only where the all-electron repulsion is over 3 eV. A null is a run that didn't converge or finish, as VASP's may not where its spheres overlap far.", "values": [{"distance_Å": 0.6, "all_electrons_eV": 169.4, "VASP_eV": {"B and Cu at 400 eV": 161.4, "B and Cu_pv at 400 eV": 201.5, "B_h_GW and Cu_sv_GW at 900 eV": 108.6}, "error_in_%": {"B and Cu at 400 eV": -4.8, "B and Cu_pv at 400 eV": 18.9, "B_h_GW and Cu_sv_GW at 900 eV": -35.9}}, {"distance_Å": 0.7, "all_electrons_eV": 92.61, "VASP_eV": {"B and Cu at 400 eV": 95.03, "B and Cu_pv at 400 eV": 109.3, "B_h_GW and Cu_sv_GW at 900 eV": 66.48}, "error_in_%": {"B and Cu at 400 eV": 2.6, "B and Cu_pv at 400 eV": 18.0, "B_h_GW and Cu_sv_GW at 900 eV": -28.2}}, {"distance_Å": 0.8, "all_electrons_eV": 52.63, "VASP_eV": {"B and Cu at 400 eV": 56.14, "B and Cu_pv at 400 eV": 58.89, "B_h_GW and Cu_sv_GW at 900 eV": 43.06}, "error_in_%": {"B and Cu at 400 eV": 6.7, "B and Cu_pv at 400 eV": 11.9, "B_h_GW and Cu_sv_GW at 900 eV": -18.2}}, {"distance_Å": 0.9, "all_electrons_eV": 30.9, "VASP_eV": {"B and Cu at 400 eV": 33.32, "B and Cu_pv at 400 eV": 32.64, "B_h_GW and Cu_sv_GW at 900 eV": 28.17}, "error_in_%": {"B and Cu at 400 eV": 7.8, "B and Cu_pv at 400 eV": 5.6, "B_h_GW and Cu_sv_GW at 900 eV": -8.9}}, {"distance_Å": 1.0, "all_electrons_eV": 18.29, "VASP_eV": {"B and Cu at 400 eV": 19.9, "B and Cu_pv at 400 eV": 18.93, "B_h_GW and Cu_sv_GW at 900 eV": 17.72}, "error_in_%": {"B and Cu at 400 eV": 8.8, "B and Cu_pv at 400 eV": 3.5, "B_h_GW and Cu_sv_GW at 900 eV": -3.1}}, {"distance_Å": 1.1, "all_electrons_eV": 10.48, "VASP_eV": {"B and Cu at 400 eV": 11.64, "B and Cu_pv at 400 eV": 11.09, "B_h_GW and Cu_sv_GW at 900 eV": 10.4}, "error_in_%": {"B and Cu at 400 eV": 11.0, "B and Cu_pv at 400 eV": 5.9, "B_h_GW and Cu_sv_GW at 900 eV": -0.7}}, {"distance_Å": 1.2, "all_electrons_eV": 5.433, "VASP_eV": {"B and Cu at 400 eV": 6.22, "B and Cu_pv at 400 eV": 5.997, "B_h_GW and Cu_sv_GW at 900 eV": 5.418}, "error_in_%": {"B and Cu at 400 eV": 14.5, "B and Cu_pv at 400 eV": 10.4, "B_h_GW and Cu_sv_GW at 900 eV": -0.3}}, {"distance_Å": 1.3, "all_electrons_eV": 2.126, "VASP_eV": {"B and Cu at 400 eV": 2.604, "B and Cu_pv at 400 eV": 2.5, "B_h_GW and Cu_sv_GW at 900 eV": 2.106}}, {"distance_Å": 1.4, "all_electrons_eV": -0.022, "VASP_eV": {"B and Cu at 400 eV": 0.238, "B and Cu_pv at 400 eV": 0.146, "B_h_GW and Cu_sv_GW at 900 eV": -0.044}}, {"distance_Å": 1.5, "all_electrons_eV": -1.374, "VASP_eV": {"B and Cu at 400 eV": -1.24, "B and Cu_pv at 400 eV": -1.306, "B_h_GW and Cu_sv_GW at 900 eV": -1.394}}, {"distance_Å": 1.6, "all_electrons_eV": -2.181, "VASP_eV": {"B and Cu at 400 eV": -2.111, "B and Cu_pv at 400 eV": -2.163, "B_h_GW and Cu_sv_GW at 900 eV": -2.199}}, {"distance_Å": 1.8, "all_electrons_eV": -2.801, "VASP_eV": {"B and Cu at 400 eV": -2.777, "B and Cu_pv at 400 eV": -2.806, "B_h_GW and Cu_sv_GW at 900 eV": -2.813}}]}, "run_times": ["a free atom's levels in PySCF, in r²SCAN and then Hartree–Fock, to choose its frozen core, 2 runs (1 atoms): 2 to 3 s each on 16 vCPUs (AMD EPYC).", "all-electron runs of a free atom in PySCF: a search of its configurations in r²SCAN, and then LDA, PBE0, ωB97M-V, Hartree–Fock, MP2 and CCSD(T), 2 runs (1 atoms): 6 to 70 s each on 16 vCPUs (AMD EPYC).", "all-electron runs of the pair at each distance in PySCF: a search of its configurations in r²SCAN, and then LDA, PBE0, ωB97M-V, Hartree–Fock, MP2 and CCSD(T) (2 atoms): 4,479 s on 16 vCPUs (AMD EPYC).", "a search of the pair's configurations, in all-electron Hartree–Fock in PySCF (2 atoms): 139 s on 16 vCPUs (AMD EPYC).", "all-electron runs of a free atom in PySCF, from each high-spin filling of its s and d orbitals: r²SCAN, LDA, PBE0, ωB97M-V, Hartree–Fock, MP2 and CCSD(T) (1 atoms): 85 s on 16 vCPUs (AMD EPYC).", "all-electron r²SCAN single points without spin in PySCF, of the pair and its atoms (2 atoms): 69 s on 16 vCPUs (AMD EPYC)."]}